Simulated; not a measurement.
{"material": "ZrO2 with Ho on 12.5% of the cation sites and compensating vacancies on 3.12% of the O sites, stress-free", "series": ["ZrO2 with 4 X on cation sites and 2 anion vacancies, in a cell of 32 formula units, stress-free: the element X changes", "Fluorite oxides with 4 Ho on cation sites and 2 anion vacancies, in a cell of 32 formula units, stress-free: the host changes", "ZrO2 with 2n Ho on cation sites and n anion vacancies, in a cell of 32 formula units, stress-free: the number n changes"], "method": "Plane-wave PAW DFT in our DFT code, with static nuclei, in a neutral periodic cell of 32 formula units, Zr28Ho4O62. Structures were searched with the learned potential PET-MAD, which also proposed the steps, and relaxed on r²SCAN+rVV10's forces at the k-point (¼, ¼, ¼). Values in r²SCAN, PBEsol and LDA are each relaxed again in that functional, on its own lattice, and HSE06's are single points on the r²SCAN+rVV10 structures. Energies, gaps and charges are taken on four k-points that include Γ, after a search for lower electronic states, which also tries spin in the main method, and in the others if the gap is narrow. A gap is between the last filled and the first empty level there, a defect's included. The smooth cutoff is centred at 570 eV, or 510 eV in HSE06. The cell's edges are free and its angles held. The polar phase's long axis is a, its polar and spacer layers alternate along b, and its polar axis is c. Space groups are those of the pure oxides. The starting state was tested for a plateau by relaxing its atoms further, towards 0.001 eV/Å, and then its cell if they moved, and any fall of over 0.5 meV per formula unit was kept. The reversed states and any minimum on a route weren't tested so. The cations are in one fixed quasi-random arrangement. The 4f shell of Ho is held in the core. Coordinations are Hoppe's effective ones, with their weighted bond lengths. The dopants' and vacancies' sites aren't searched again in the reversed state, so it can differ in energy. Uniform reversal is a climbing elastic band on which the rows of anions along c are held in step, as is the ions' net shift along a and b. The atoms are otherwise free. A barrier is its top over the starting state. That top wasn't tested for a second unstable direction, so a lower way may lie beside it. The polarisation is half the charge that a reversal moves along c, by Berry phases. Those phases, and the images' and the reversed state's energies, are at (¼, ¼, ¼). The steepest slope is the field along c at which the band's own path would run downhill throughout. Nothing is relaxed in a field, so it only estimates the intrinsic coercive field. Real films switch by nuclei and moving walls, at lower fields.", "known_errors": ["The checks against measurements give mean differences, for r²SCAN+rVV10 unless another method is named. Our marks were set beforehand. A value's is in brackets, and changes between compositions or stresses have to be within 50% of their size, with 80% going the right way.", "The polarisation by the tetragonal route, against spontaneous ones inferred from Y-doped HfO2 films: 12% off on 3 values (mark 20%). This met our marks.", "That polarisation, against √3 times the remanent one of (111) HfO2 films with Ce, Y or Zr: 2.1 times as large on 5 values (mark 20%); the changes are 46% off; 2 of 2 go the right way. This missed our marks. A remanent value counts only the part of a film that is polar and switches.", "The steepest slope of a uniform reversal's energy against its polarisation, on the route where it's least, against the coercive fields along c of (111) HfO2 films with Ce, Y or Zr: 7.7 times as large on 5 values (mark 50%). This missed our marks. Films switch by nuclei and moving walls.", "Barriers have no measured values. Other dopants weren't checked, nor the effects of vacancies or strain.", "VASP's r²SCAN+rVV10 differs by 4% on 22 barriers (of 74 meV per formula unit on average).", "In undoped crystals, on 24 barriers (of 106 meV per formula unit on average), the differences from the RPA are 5% for r²SCAN+rVV10, 7% for r²SCAN, 5% for PBEsol, 9% for LDA and 12% for HSE06.", "The free path is searched twice, the second time harder, and the lower sound one is kept. ", "Our DFT code warns that the Berry phases' mesh is coarse, but 2×2×4 k-points changed 15 polarisations by 0.3% at most.", "Another quasi-random arrangement of the dopants changed 48 uniform barriers by 11% on average, and 37 meV per formula unit at most."], "doubts": ["Some of these results are doubtful; see the notes after them."], "starting_state": {"r²SCAN+rVV10": {"a_b_c_A": [5.284, 5.1, 5.152], "volume_per_cation_site_A3": 34.71, "by_element": {"Ho": {"coordination": 6.8, "bond_A": 2.297, "bader_charge_e": 2.21}, "Zr": {"coordination": 6.5, "bond_A": 2.137, "bader_charge_e": 2.68}, "O": {"coordination": 3.3, "bond_A": 2.149, "bader_charge_e": -1.35}}, "mean_anion_shifts_from_fluorite_A": {"tetragonal_along_a": 0.315, "polar_along_c": 0.245, "antipolar_along_c": 0.237}}, "gap_eV": {"r²SCAN+rVV10": 3.86, "HSE06": 4.95}}, "uniform_reversal": {"by the tetragonal structure": {"motion": "The threefold oxygens go back through their fluorite sites, and the same layers end polar.", "no_band_to_a_reversed_state": "In r²SCAN+rVV10 the reversed state relaxed to a structure nearer to the tetragonal phase. It ended 0.20 Å rms from the pure tetragonal phase, with 0 atoms over 0.7 Å from its sites, and 12% of the way to the polar phase.", "barrier_to_the_tetragonal_phase_meV_per_formula_unit": {"r²SCAN+rVV10": 5.7, "HSE06": 7.3}, "r²SCAN+rVV10": {"tetragonal_minimum": "yes", "anions'_mean_travel_against_the_cations_A": 0.224, "effective_charge_of_an_anion_over_that_travel_e": -1.98, "images": {"charge_switched_uC_per_cm2": [0.0, 5.2, 11.5, 17.5, 24.7, 32.7, 39.8], "energy_meV_per_formula_unit": [0.0, 2.6, 5.6, 2.3, -9.2, -24.6, -31.7], "largest_force_left_eV_per_A": 0.04}}, "top": {"r²SCAN+rVV10": {"a_b_c_A": [5.249, 5.115, 5.151], "volume_per_cation_site_A3": 34.58, "by_element": {"Ho": {"coordination": 7.0, "bond_A": 2.303, "bader_charge_e": 2.22}, "Zr": {"coordination": 6.4, "bond_A": 2.136, "bader_charge_e": 2.68}, "O": {"coordination": 3.3, "bond_A": 2.15, "bader_charge_e": -1.35}}, "mean_anion_shifts_from_fluorite_A": {"tetragonal_along_a": 0.274, "polar_along_c": 0.173, "antipolar_along_c": 0.15}}, "gap_eV": {"r²SCAN+rVV10": 4.06, "HSE06": 5.16}}}, "with the layers changing roles": {"motion": "The spacer layers turn polar as the polar ones turn into spacers. Halfway is the Pbcn structure, or the tetragonal one where the antipolar shift vanishes.", "no_band_to_a_reversed_state": "In r²SCAN+rVV10 the reversed state relaxed to a structure nearer to the tetragonal phase. It ended 0.20 Å rms from the pure tetragonal phase, with 0 atoms over 0.7 Å from its sites, and 12% of the way to the monoclinic phase."}, "across the cation planes": {"motion": "The threefold oxygens go on through a plane of cations, by the Pbcm structure. That moves charge the opposite way to the other two routes.", "no_band_to_a_reversed_state": "In r²SCAN+rVV10 the reversed state relaxed to a structure nearer to the tetragonal phase. It ended 0.17 Å rms from the pure tetragonal phase, with 0 atoms over 0.7 Å from its sites, and 14% of the way to the monoclinic phase."}}, "notes_on_the_results": {"doubts": ["Of two searches for the stress-free polar phase, before any neutral vacancy was added, the less distorted cell was kept, which lay 14% of the way to another phase or variant. The other, at 28%, was 19 meV per formula unit lower in r²SCAN+rVV10."]}, "run_times": ["tighter r²SCAN+rVV10 relaxations of the phases in our DFT code, 12 runs (94 atoms): 49 to 133 s each on 8 vCPUs (AMD EPYC 9755).", "one route's r²SCAN+rVV10 relaxations and elastic bands in our DFT code, with starts and steps from PET-MAD, 3 runs (94 atoms): 286 to 1,270 s each on 8 vCPUs (AMD EPYC 9755).", "r²SCAN+rVV10 single points in our DFT code, with a search for lower electronic states and Bader charges (94 atoms): 1,006 s on 8 vCPUs (AMD EPYC 9755).", "the phases, bands and saddle relaxed again in r²SCAN, in our DFT code, with steps from PET-MAD (94 atoms): 223 s on 8 vCPUs (AMD EPYC 9755).", "tighter r²SCAN relaxations of the phases in our DFT code (94 atoms): 198 s on 8 vCPUs (AMD EPYC 9755).", "r²SCAN single points in our DFT code, with a search for lower electronic states (94 atoms): 360 s on 8 vCPUs (AMD EPYC 9755).", "the phases, bands and saddle relaxed again in PBEsol, in our DFT code, with steps from PET-MAD (94 atoms): 162 s on 8 vCPUs (AMD EPYC 9755).", "tighter PBEsol relaxations of the phases in our DFT code (94 atoms): 165 s on 8 vCPUs (AMD EPYC 9755).", "PBEsol single points in our DFT code, with a search for lower electronic states (94 atoms): 214 s on 8 vCPUs (AMD EPYC 9755).", "the phases, bands and saddle relaxed again in LDA, in our DFT code, with steps from PET-MAD (94 atoms): 267 s on 8 vCPUs (Intel Xeon Platinum 8488C).", "tighter LDA relaxations of the phases in our DFT code (94 atoms): 127 s on 8 vCPUs (AMD EPYC 9755).", "LDA single points in our DFT code, with a search for lower electronic states (94 atoms): 221 s on 8 vCPUs (AMD EPYC 9755).", "HSE06 single points in our DFT code, with a search for lower electronic states (94 atoms): 39 s on one H100.", "r²SCAN+rVV10 single points in our DFT code, with a search for lower electronic states and Berry phases (94 atoms): 522 s on 8 vCPUs (AMD EPYC 9755).", "r²SCAN+rVV10 single points in our DFT code, with a search for lower electronic states, 2 runs (94 atoms): 199 to 266 s each on 8 vCPUs (AMD EPYC 9755)."]}